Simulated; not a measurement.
{"formula": "Sr5W2N7", "space_group": "P-1", "property": "band gap under pressure", "method": {"name": "r²SCAN, from cells of slightly less and more volume with the shape and atoms relaxed, at 0 K", "program": "dft", "known_error": "In our tests of r²SCAN on nine mostly stiff crystals without moments, the gap's dE/d ln V was on average 1.0 eV from the measured one and its dE/dP 7 meV per GPa, though a soft crystal's error per GPa can be many times that."}, "notes": ["The slopes leave out spin–orbit coupling, which can change them.", "The remaining notes are on the crystal's structure and ground state.", "The gap in r²SCAN is typically 20 to 30% too narrow, by our tests."], "caution": "Some of these results are doubtful; see the notes after them.", "structure": {"cell": {"a": 6.466, "b": 9.338, "c": 9.346, "alpha": 64.42, "beta": 83.8, "gamma": 89.22}, "sites": [["Sr", "2i", 0.0968, 0.2074, 0.4243], ["Sr", "2i", 0.2041, 0.4153, 0.6487], ["Sr", "2i", 0.239, 0.0125, 0.0539], ["Sr", "2i", 0.345, 0.5926, 0.178], ["Sr", "2i", 0.401, 0.8471, 0.74], ["W", "2i", 0.0794, 0.3533, 0.026], ["W", "2i", 0.3787, 0.7848, 0.416], ["N", "2i", 0.0239, 0.5483, 0.8274], ["N", "2i", 0.088, 0.8115, 0.9601], ["N", "2i", 0.1488, 0.6731, 0.401], ["N", "2i", 0.2688, 0.9478, 0.4618], ["N", "2i", 0.3503, 0.2944, 0.043], ["N", "2i", 0.4542, 0.1337, 0.7806], ["N", "2i", 0.466, 0.3476, 0.4197]], "relaxed_in": "r²SCAN", "starting_structure": "a guess, made by putting other elements into another crystal's structure, and relaxing or resizing it with learned potentials"}, "values": {"gap_slope_with_pressure_meV_per_GPa": -2.0, "gap_slope_with_log_volume_eV": 0.14, "least_direct_gap_slope_with_log_volume_eV": -0.39, "hydrostatic_bulk_modulus_GPa": 71.4}, "ground_state": {"method": "r²SCAN", "program": "dft", "energy_above_hull_meV_per_atom": 0, "band_gap_eV": 1.61, "band_gap_with_spin_orbit_eV": 1.6, "magnetic_order": "none"}, "notes_on_the_results": {"notes": ["With 2% less and more volume (steps of 0.02 in ln V), and the shape and atoms relaxed, the pressure changes by +1.47 and −1.39 GPa, which is a bulk modulus of 71.4 GPa. Each 1% of volume changes a by 0.32%, b by 0.37% and c by 0.30%, and the angles too.", "The r²SCAN gap changes by −1 meV when squeezed and by +4 meV when stretched, so dE/d ln V is 0.14 eV and dE/dP is −2.0 meV per GPa. The two sides differ, so that slope is rough.", "The least direct gap changes by +11 meV when squeezed and by −5 meV when stretched, so its dE/d ln V is −0.39 eV and its dE/dP is 5.5 meV per GPa. The two sides differ, so that slope is rough.", "A slope of under 1 eV in the volume is within the method's error, so even its sign is unsure."]}, "run_times": {"this_property": ["r²SCAN relaxation in a fixed cell, 11 runs (28 atoms, 80 k-points): from 35 s (4 steps) to 1.7 min (6 steps) on 16 vCPUs, summing to 11 min.", "r²SCAN single point with band energies, 3 runs (28 atoms, 24 k-points): from 18 s to 32 s (both of those: bands at 81 k-points) on 16 vCPUs, summing to 73 s.", "Together these used 3.1 vCPU-hours."]}}